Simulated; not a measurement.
{"material": "amorphous B₂Si₂O₇ on 4H-SiC", "family": "amorphous insulators on GaN and silicon carbide", "design": {"channel": "4H-SiC", "host": "B", "guest": "Si", "share": 0.5, "nitrogen": 0}, "what": "one cell of amorphous B₂Si₂O₇", "formula": "B22O77Si22", "method": "Quenched from the melt with the learned potential PET-MAD, which also gave the vibrations, and relaxed with its cell in r²SCAN (our DFT code). The gap with vibrations is from one snapshot, so its difference from the gap at rest is noisy. A gap is at Γ. It passes over one filled level for every 20 anions, and up to as many empty ones that are spread over fewer than ten atoms. The optical permittivity is from r²SCAN in VASP.", "check_against_measurements": {"summary": "Barriers for holes were compared with 18 photoemission values from three groups, mostly of simple oxides on GaN. A change of insulator within one group's values was 0.63 eV off, against 1.03 eV for predicting no change, but among the metal oxides alone it was hardly better than predicting no change. Barriers for electrons failed the same check (1.6 eV off, no better than no change), and oxynitrides, the interface's own dipole and the other properties are unchecked.", "properties": {"barrier for holes": {"bar": "missed, with an error in a change of 0.63 eV, where 0.5 was allowed and predicting no change gives 1.03", "least_change_taken_as_resolved": "0.65 eV"}}, "failed": {"barrier for electrons": "an error in a change of 1.63 eV, against a bar of 0.50 and 1.60 for predicting no change"}}, "known_limit": "Against 12 measured cases on GaN and SiC, ten of this method's conduction edges were within about 0.8 eV, as often high as low. MgO's was about 3 eV too low, and that of an oxide of Al and Ti 1.5 eV too high. So a change in the barrier for electrons between insulators was no better than predicting none.", "caveats": ["By our own rule, a cell is partly crystallised if its cations' strongest Bragg peak is over half a perfect crystal's. Glassy ones have 0.15 to 0.4 of it, and some lie between.", "The hybrid's gaps of these glasses can miss those of real films by about 2 eV either way. Silica's is 9.9 eV against a measured 8.9 (Afanas'ev and Stesmans, 2000), and MgO's barriers on GaN are 2.3 eV for holes and 0.1 for electrons, against a measured 1.2 and 2.8 (Supardan and colleagues, 2019)."], "quench_ps": 14.1, "partly_crystallised": false, "density_g_cm3": 1.924, "optical_permittivity_zz": 2.06, "gap_ev": {"r2scan": 6.462, "hse06": 7.563, "dielectric_dependent_pbe0": 10.736, "dielectric_dependent_pbe0_with_vibrations": 10.384}, "cations": {"B": {"anions_around": 2.955, "median_bond_angstrom": 1.365}, "Si": {"anions_around": 4.0, "median_bond_angstrom": 1.614}}, "largest_force_left_ev_angstrom": 0.047, "structure_from_learned_potential": {"lattice_angstrom": [[12.079, 0.0, 0.0], [0.0, 12.079, 0.0], [0.0, 0.0, 12.079]], "sites_fractional": [["O", 0.6003, 0.0694, 0.6678], ["B", 0.2392, 0.8004, 0.3891], ["O", 0.7014, 0.3154, 0.0565], ["O", 0.87, 0.9573, 0.8881], ["B", 0.2387, 0.518, 0.0323], ["O", 0.3787, 0.4365, 0.3089], ["B", 0.2907, 0.0191, 0.7083], ["O", 0.3176, 0.557, 0.9592], ["O", 0.123, 0.7371, 0.0594], ["B", 0.7813, 0.418, 0.6894], ["O", 0.547, 0.9108, 0.5322], ["O", 0.485, 0.875, 0.9661], ["O", 0.8739, 0.1596, 0.5272], ["O", 0.2769, 0.7857, 0.4946], ["O", 0.7024, 0.3416, 0.6555], ["O", 0.3823, 0.3082, 0.4845], ["O", 0.266, 0.5006, 0.1392], ["O", 0.002, 0.9398, 0.2849], ["Si", 0.0222, 0.8624, 0.3912], ["Si", 0.0974, 0.9265, 0.6201], ["O", 0.3172, 0.9792, 0.0537], ["O", 0.0009, 0.9526, 0.7095], ["O", 0.8229, 0.234, 0.2746], ["O", 0.5719, 0.6896, 0.0208], ["O", 0.6635, 0.8119, 0.6555], ["B", 0.8852, 0.4536, 0.869], ["Si", 0.7773, 0.4246, 0.0696], ["O", 0.0419, 0.2794, 0.5005], ["B", 0.6815, 0.8318, 0.2463], ["B", 0.5811, 0.941, 0.228], ["O", 0.0669, 0.1398, 0.3397], ["Si", 0.4012, 0.496, 0.8733], ["O", 0.7071, 0.8234, 0.4647], ["B", 0.0382, 0.7018, 0.1172], ["Si", 0.2567, 0.0881, 0.0989], ["O", 0.1335, 0.4995, 0.994], ["O", 0.3584, 0.6485, 0.2706], ["Si", 0.5678, 0.5578, 0.0396], ["O", 0.244, 0.4799, 0.4786], ["Si", 0.3045, 0.3839, 0.4067], ["O", 0.2725, 0.0671, 0.8087], ["O", 0.7899, 0.1065, 0.7102], ["O", 0.5785, 0.7432, 0.8176], ["Si", 0.1027, 0.5336, 0.8653], ["O", 0.8025, 0.4212, 0.7994], ["Si", 0.7787, 0.4943, 0.4871], ["O", 0.1285, 0.7839, 0.3683], ["B", 0.2375, 0.3644, 0.8127], ["O", 0.4166, 0.5737, 0.7668], ["B", 0.6911, 0.0564, 0.7324], ["Si", 0.4788, 0.2197, 0.4592], ["O", 0.3952, 0.9831, 0.6825], ["O", 0.9398, 0.2377, 0.6728], ["O", 0.0102, 0.3448, 0.2904], ["O", 0.711, 0.8545, 0.955], ["Si", 0.3622, 0.8601, 0.018], ["B", 0.5913, 0.7421, 0.7076], ["O", 0.8287, 0.4877, 0.6131], ["O", 0.5199, 0.4878, 0.9341], ["O", 0.277, 0.8088, 0.926], ["O", 0.9284, 0.103, 0.1685], ["O", 0.0481, 0.9411, 0.4974], ["O", 0.8356, 0.4315, 0.1891], ["B", 0.6647, 0.2196, 0.1022], ["Si", 0.1807, 0.1452, 0.8697], ["O", 0.6533, 0.4444, 0.4946], ["O", 0.7524, 0.751, 0.2727], ["O", 0.1239, 0.6655, 0.8522], ["Si", 0.7933, 0.7428, 0.4005], ["O", 0.1386, 0.7992, 0.6379], ["O", 0.3476, 0.3744, 0.8426], ["B", 0.6459, 0.3493, 0.5566], ["Si", 0.877, 0.3565, 0.2898], ["B", 0.4496, 0.5981, 0.6626], ["O", 0.9174, 0.7856, 0.4179], ["O", 0.1442, 0.0519, 0.161], ["O", 0.221, 0.1649, 0.9954], ["O", 0.0584, 0.0871, 0.8691], ["O", 0.5016, 0.0161, 0.2183], ["O", 0.7819, 0.6182, 0.4435], ["O", 0.6951, 0.9475, 0.2492], ["B", 0.8313, 0.1563, 0.1909], ["Si", 0.4742, 0.1473, 0.2095], ["O", 0.5892, 0.2603, 0.5213], ["B", 0.2886, 0.5527, 0.5512], ["Si", 0.3763, 0.5289, 0.2128], ["O", 0.9601, 0.6693, 0.1718], ["O", 0.6955, 0.5279, 0.0578], ["O", 0.4908, 0.5267, 0.1448], ["Si", 0.5895, 0.7943, 0.9408], ["O", 0.2043, 0.0064, 0.6355], ["O", 0.2088, 0.3052, 0.358], ["O", 0.399, 0.5489, 0.5739], ["O", 0.4477, 0.1016, 0.5127], ["O", 0.0684, 0.8726, 0.9], ["O", 0.1819, 0.2663, 0.8113], ["O", 0.6834, 0.993, 0.8256], ["O", 0.875, 0.4311, 0.9789], ["B", 0.6389, 0.8468, 0.5493], ["B", 0.9608, 0.2319, 0.5586], ["B", 0.3463, 0.754, 0.2303], ["Si", 0.0352, 0.0601, 0.2377], ["O", 0.4947, 0.2062, 0.3274], ["O", 0.2214, 0.6297, 0.601], ["O", 0.3629, 0.7755, 0.1214], ["O", 0.5686, 0.8257, 0.2205], ["O", 0.7402, 0.1378, 0.1261], ["O", 0.3449, 0.156, 0.1745], ["O", 0.8454, 0.4114, 0.4069], ["B", 0.2115, 0.7384, 0.5774], ["B", 0.8559, 0.1625, 0.6421], ["O", 0.5329, 0.671, 0.6404], ["O", 0.182, 0.4602, 0.7854], ["B", 0.7581, 0.936, 0.8895], ["Si", 0.1489, 0.7715, 0.929], ["Si", 0.0828, 0.2677, 0.3718], ["Si", 0.4971, 0.0149, 0.6014], ["O", 0.3072, 0.8313, 0.3037], ["Si", 0.9959, 0.9699, 0.8432], ["O", 0.5536, 0.2055, 0.1186], ["O", 0.9765, 0.5079, 0.8321]]}, "structure_after_r2scan": {"lattice_angstrom": [[11.667, -0.296, 0.142], [-0.296, 12.357, -0.068], [0.142, -0.068, 12.505]], "sites_fractional": [["O", 0.6093, 0.0895, 0.6819], ["B", 0.2381, 0.8027, 0.3817], ["O", 0.6846, 0.3266, 0.0857], ["O", 0.8723, 0.9558, 0.8821], ["B", 0.2457, 0.5143, 0.0309], ["O", 0.3857, 0.4411, 0.3017], ["B", 0.301, 0.0142, 0.7144], ["O", 0.331, 0.5495, 0.9594], ["O", 0.0882, 0.7322, 0.0427], ["B", 0.7952, 0.414, 0.6559], ["O", 0.5601, 0.9503, 0.5277], ["O", 0.4786, 0.8677, 0.9794], ["O", 0.8811, 0.1484, 0.5409], ["O", 0.2768, 0.7772, 0.4795], ["O", 0.7246, 0.3294, 0.6161], ["O", 0.4107, 0.3245, 0.4756], ["O", 0.2697, 0.499, 0.135], ["O", 0.9837, 0.9496, 0.3013], ["Si", 0.0169, 0.8741, 0.3983], ["Si", 0.1004, 0.9198, 0.6175], ["O", 0.2928, 0.9582, 0.0604], ["O", 0.9973, 0.939, 0.7036], ["O", 0.8278, 0.2632, 0.2826], ["O", 0.5834, 0.685, 0.0091], ["O", 0.6309, 0.8403, 0.6611], ["B", 0.8733, 0.4383, 0.848], ["Si", 0.78, 0.4233, 0.0644], ["O", 0.0342, 0.2858, 0.4825], ["B", 0.674, 0.8406, 0.2571], ["B", 0.5754, 0.9424, 0.2231], ["O", 0.0727, 0.1457, 0.329], ["Si", 0.4208, 0.4857, 0.8833], ["O", 0.6899, 0.8173, 0.4804], ["B", 0.0252, 0.7022, 0.125], ["Si", 0.2373, 0.0691, 0.0976], ["O", 0.1364, 0.4961, 0.9936], ["O", 0.3549, 0.6461, 0.2689], ["Si", 0.5829, 0.5605, 0.0438], ["O", 0.2583, 0.4819, 0.4737], ["Si", 0.3216, 0.3886, 0.4057], ["O", 0.2903, 0.0705, 0.8079], ["O", 0.8039, 0.1216, 0.7285], ["O", 0.5637, 0.7564, 0.8195], ["Si", 0.1075, 0.5197, 0.8675], ["O", 0.8027, 0.4195, 0.764], ["Si", 0.7939, 0.5023, 0.4639], ["O", 0.1232, 0.8021, 0.3635], ["B", 0.2473, 0.3553, 0.8242], ["O", 0.4541, 0.5564, 0.7801], ["B", 0.6986, 0.0696, 0.7451], ["Si", 0.4803, 0.2153, 0.4603], ["O", 0.4059, 0.9757, 0.687], ["O", 0.95, 0.2562, 0.6624], ["O", 0.0364, 0.3502, 0.2791], ["O", 0.7068, 0.8612, 0.9511], ["Si", 0.3491, 0.8475, 0.0245], ["B", 0.5644, 0.763, 0.7126], ["O", 0.843, 0.4887, 0.5851], ["O", 0.5375, 0.4781, 0.9489], ["O", 0.2707, 0.7946, 0.9297], ["O", 0.902, 0.1067, 0.1937], ["O", 0.0575, 0.9483, 0.5002], ["O", 0.8764, 0.4262, 0.1555], ["B", 0.643, 0.2346, 0.1328], ["Si", 0.1918, 0.1361, 0.871], ["O", 0.6757, 0.4267, 0.4616], ["O", 0.7411, 0.7631, 0.2885], ["O", 0.1241, 0.6496, 0.8495], ["Si", 0.7803, 0.7503, 0.4115], ["O", 0.1357, 0.794, 0.6217], ["O", 0.3599, 0.3668, 0.8546], ["B", 0.6707, 0.3332, 0.5195], ["Si", 0.9027, 0.3777, 0.2709], ["B", 0.4464, 0.5949, 0.6804], ["O", 0.9083, 0.7967, 0.4327], ["O", 0.1107, 0.0429, 0.1484], ["O", 0.2249, 0.1457, 0.9951], ["O", 0.0685, 0.0706, 0.86], ["O", 0.4958, 0.0109, 0.2], ["O", 0.7684, 0.6257, 0.4445], ["O", 0.6775, 0.9525, 0.2798], ["B", 0.8162, 0.1748, 0.2147], ["Si", 0.4518, 0.1323, 0.2192], ["O", 0.614, 0.2435, 0.4811], ["B", 0.291, 0.5499, 0.5547], ["Si", 0.379, 0.5313, 0.2105], ["O", 0.9685, 0.6754, 0.2042], ["O", 0.7134, 0.5346, 0.0693], ["O", 0.5003, 0.5392, 0.1473], ["Si", 0.5835, 0.7943, 0.9413], ["O", 0.2101, 0.9973, 0.6485], ["O", 0.2258, 0.2994, 0.3681], ["O", 0.3906, 0.5338, 0.6044], ["O", 0.4406, 0.1264, 0.5493], ["O", 0.0667, 0.8562, 0.8787], ["O", 0.1883, 0.2575, 0.824], ["O", 0.6835, 0.0004, 0.8293], ["O", 0.8371, 0.4074, 0.9479], ["B", 0.6264, 0.8674, 0.5545], ["B", 0.9641, 0.234, 0.5526], ["B", 0.3414, 0.7466, 0.2277], ["Si", 0.0172, 0.0623, 0.2429], ["O", 0.4602, 0.1646, 0.3431], ["O", 0.2212, 0.6295, 0.5907], ["O", 0.347, 0.7606, 0.12], ["O", 0.5744, 0.8312, 0.1965], ["O", 0.7149, 0.1566, 0.1636], ["O", 0.3202, 0.131, 0.1826], ["O", 0.8763, 0.4578, 0.37], ["B", 0.2103, 0.7339, 0.5635], ["B", 0.8662, 0.1707, 0.6508], ["O", 0.4997, 0.6912, 0.6508], ["O", 0.193, 0.4473, 0.7955], ["B", 0.7559, 0.9404, 0.8866], ["Si", 0.1372, 0.7584, 0.9209], ["Si", 0.0915, 0.2705, 0.3634], ["Si", 0.5054, 0.035, 0.6133], ["O", 0.312, 0.8272, 0.2972], ["Si", 0.9998, 0.9569, 0.8322], ["O", 0.5272, 0.218, 0.1461], ["O", 0.9789, 0.4875, 0.8341]]}, "run_times": ["r²SCAN and HSE06 on the channel's crystal in our DFT code (8 atoms): 8 s on 16 vCPUs (Intel Xeon).", "melt, quench and vibrations of the glass with PET-MAD, 6 runs (121 atoms): 1,122 to 1,188 s each on 4 vCPUs (Intel Xeon).", "r²SCAN relaxation of the glass in our DFT code, 6 runs (121 atoms): 136 to 361 s each on 16 vCPUs (AMD EPYC, Intel Xeon).", "levels of the glass in our DFT code, once with HSE06 and twice with dielectric-dependent PBE0, 6 runs (121 atoms): 180 to 384 s each on 16 vCPUs (AMD EPYC, Intel Xeon).", "melt and quench of the insulator on the channel with PET-MAD, 10 runs (290 atoms): 1,179 to 2,809 s each on 16 vCPUs (AMD EPYC).", "r²SCAN relaxation of the stack in our DFT code, 10 runs (386 atoms): 188 to 384 s each on 16 vCPUs (AMD EPYC, Intel Xeon)."]}